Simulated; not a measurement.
{"formula": "V2(PO4)3", "space_group": "P2_1/c", "property": "electric field gradients and quadrupole couplings", "method": {"name": "r²SCAN+U (U = 1 eV on V)", "program": "dft", "known_error": "In our tests on 74 crystals, none a known magnet or with a U, 83 quadrupole couplings lay typically 10% from the measured ones, but small ones can be far off, and in four salts with nearly degenerate d orbitals Fe's Mössbauer splittings were mostly 1.6 to 3 times too large."}, "notes": ["The gradients are for atoms at rest. Vzz is the tensor's principal value of largest size. A coupling is the size of eQVzz/h, for the isotope's tabulated quadrupole moment Q (Stone, IAEA, INDC(NDS)-0833, 2021). A site's number counts its element's sites in the structure's order.", "The gradients are those of the magnetic state, whose order, uneven filling of the orbitals or slight distortion can give a site a gradient or an asymmetry that the structure's symmetry forbids. Where it makes a site's atoms differ, the largest is given. An NQR line leaves out the hyperfine field of that order, which would split it.", "The remaining notes are on the crystal's structure and ground state.", "r²SCAN+U can choose the wrong magnetic order, or give one to a crystal that really has none.", "A U can give moments to a compound with one d electron that really has none, as it does the metal SrVO₃, and VO₂, whose ions really pair."], "caution": "Some of these results are doubtful; see the notes after them.", "values": {"sites": {"V1": {"Vzz_1e21_V_per_m2": 1.08, "asymmetry": 0.48, "Vzz_axis": "at 49° to its shortest bond (to O)", "isotope": "51V", "quadrupole_coupling_size_MHz": 1.35, "highest_NQR_line_MHz": 0.283}, "V2": {"Vzz_1e21_V_per_m2": 7.29, "asymmetry": 0.57, "Vzz_axis": "at 27° to its shortest bond (to O)", "isotope": "51V", "quadrupole_coupling_size_MHz": 9.17, "highest_NQR_line_MHz": 1.9}, "P1": {"Vzz_1e21_V_per_m2": 2.36, "asymmetry": 0.95}, "P2": {"Vzz_1e21_V_per_m2": -1.83, "asymmetry": 0.66}, "P3": {"Vzz_1e21_V_per_m2": -1.91, "asymmetry": 0.49}, "O1": {"Vzz_1e21_V_per_m2": 9.46, "asymmetry": 0.15, "isotope": "17O", "quadrupole_coupling_size_MHz": 5.86, "highest_NQR_line_MHz": 1.75}, "O2": {"Vzz_1e21_V_per_m2": 9.36, "asymmetry": 0.07, "isotope": "17O", "quadrupole_coupling_size_MHz": 5.79, "highest_NQR_line_MHz": 1.74}, "O3": {"Vzz_1e21_V_per_m2": 9.48, "asymmetry": 0.18, "isotope": "17O", "quadrupole_coupling_size_MHz": 5.87, "highest_NQR_line_MHz": 1.75}, "O4": {"Vzz_1e21_V_per_m2": 9.95, "asymmetry": 0.25, "isotope": "17O", "quadrupole_coupling_size_MHz": 6.16, "highest_NQR_line_MHz": 1.83}, "O5": {"Vzz_1e21_V_per_m2": 10.4, "asymmetry": 0.06, "isotope": "17O", "quadrupole_coupling_size_MHz": 6.45, "highest_NQR_line_MHz": 1.93}, "O6": {"Vzz_1e21_V_per_m2": 9.8, "asymmetry": 0.4, "isotope": "17O", "quadrupole_coupling_size_MHz": 6.07, "highest_NQR_line_MHz": 1.77}, "O7": {"Vzz_1e21_V_per_m2": 9.99, "asymmetry": 0.06, "isotope": "17O", "quadrupole_coupling_size_MHz": 6.18, "highest_NQR_line_MHz": 1.85}, "O8": {"Vzz_1e21_V_per_m2": 9.35, "asymmetry": 0.11, "isotope": "17O", "quadrupole_coupling_size_MHz": 5.79, "highest_NQR_line_MHz": 1.73}, "O9": {"Vzz_1e21_V_per_m2": 9.96, "asymmetry": 0.06, "isotope": "17O", "quadrupole_coupling_size_MHz": 6.17, "highest_NQR_line_MHz": 1.85}, "O10": {"Vzz_1e21_V_per_m2": 9.71, "asymmetry": 0.23, "isotope": "17O", "quadrupole_coupling_size_MHz": 6.01, "highest_NQR_line_MHz": 1.78}, "O11": {"Vzz_1e21_V_per_m2": 9.79, "asymmetry": 0.04, "isotope": "17O", "quadrupole_coupling_size_MHz": 6.06, "highest_NQR_line_MHz": 1.82}, "O12": {"Vzz_1e21_V_per_m2": 9.55, "asymmetry": 0.14, "isotope": "17O", "quadrupole_coupling_size_MHz": 5.91, "highest_NQR_line_MHz": 1.77}}}, "structure": {"cell": {"a": 8.287, "b": 8.469, "c": 14.202, "beta": 125}, "sites": [["V", "4e", 0.1286, 0.0311, 0.379], ["V", "4e", 0.3704, 0.0296, 0.1162], ["P", "4e", 0.0298, 0.6174, 0.6414], ["P", "4e", 0.2501, 0.1189, 0.6438], ["P", "4e", 0.4618, 0.7486, 0.9926], ["O", "4e", 0.0198, 0.7151, 0.1804], ["O", "4e", 0.0977, 0.5059, 0.7447], ["O", "4e", 0.0959, 0.0824, 0.6691], ["O", "4e", 0.1768, 0.0684, 0.9552], ["O", "4e", 0.1611, 0.0757, 0.5188], ["O", "4e", 0.1786, 0.61, 0.6123], ["O", "4e", 0.2714, 0.6546, 0.9428], ["O", "4e", 0.2846, 0.2014, 0.1592], ["O", "4e", 0.361, 0.1377, 0.4339], ["O", "4e", 0.4364, 0.0252, 0.7237], ["O", "4e", 0.4728, 0.6307, 0.5764], ["O", "4e", 0.4598, 0.6796, 0.394]], "relaxed_in": "r²SCAN+U (U = 1 eV on V)", "starting_structure": "a calculated one from the Materials Project"}, "ground_state": {"method": "r²SCAN+U", "program": "dft", "energy_above_hull_meV_per_atom": 27, "magnetic_order": "ferromagnetic", "kind_of_order_is_decided_in_this_method": false}, "notes_on_the_results": {"notes": ["By Löwdin's projections, V1's d orbitals hold 3.04 electrons, and dxy + dx²−y² − (dxz + dyz)/2 − dz² is +0.04, with z along the axis of Vzz; V2's d orbitals hold 3.02 electrons, and dxy + dx²−y² − (dxz + dyz)/2 − dz² is +0.57, with z along the axis of Vzz. These counts move charge from anions to cations, so they compare only between sites with like neighbours, and to about 0.03 electron. A positive imbalance makes Vzz more positive, but uneven p orbitals, which aren't counted, often outweigh it.", "Where the asymmetry is near 1, Vzz's sign and axis say little.", "The remaining notes are on the crystal's structure and ground state.", "The magnetic order is undecided, since the lowest states are too close to rank with confidence.", "The gap depends on the order: in r²SCAN+U and on the same k-points, another state, with opposed spins and no net moment, has a gap that is 0.10 eV wider.", "The electrons with a U may settle in several states, and this is the lowest that a search found in this cell."]}, "run_times": {"this_property": ["r²SCAN+U single point with electric field gradients (68 atoms, 72 k-points, spin-polarised): 3.2 min on 16 vCPUs (AMD EPYC).", "r²SCAN+U single point (68 atoms, 72 k-points, spin-polarised): 3.6 min on 16 vCPUs (AMD EPYC).", "Together these used 1.8 vCPU-hours."]}}